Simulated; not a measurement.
{"formula": "HfSeS", "space_group": "P3m1", "property": "Seebeck coefficient against doping and temperature", "of": {"carriers": "electrons"}, "method": {"name": "Boltzmann equation at a constant relaxation time, on r²SCAN's bands with spin–orbit coupling and without rVV10", "program": "The DFT code and BoltzTraP2 26.3.1", "known_error": "In our tests on 18 doped crystals with gaps under 1 eV in r²SCAN, it missed 76 measured coefficients by 24 μV/K in the median, and nine in ten by under 100."}, "notes": ["BoltzTraP2 interpolated the bands from 436 k-points that symmetry leaves distinct, and misses further points near the edges by about 1 meV.", "Each mass is that of one parabolic band with as many electrons and the same conductivity or Seebeck coefficient. Those are of the electrons alone, and count the undoped crystal's own among them.", "The values without an axis are for grains of all orientations side by side.", "While one sign of carrier conducts, the coefficient depends on how the relaxation time changes with energy, and not on its length. The second set of values has scattering in proportion to the density of states, which in doped crystals missed measurements by more, nearly always falling short, and sometimes had the wrong sign.", "Doping only moves the Fermi level in the static crystal's bands, which is crude at 10²¹ per cm³. Phonon drag and polarons are left out, and whether the crystal can be so doped or so heated isn't calculated.", "The remaining notes are on the crystal's structure and ground state.", "With spin–orbit coupling a gap in r²SCAN+rVV10 is usually too narrow, so it needn't be nearer the real one than the gap without."], "caution": "Some of these results are doubtful; see the notes after them.", "structure": {"cell": {"a": 3.69, "c": 6.051}, "sites": [["Hf", "1a", 0, 0, 0], ["Se", "1b", "1/3", "2/3", 0.2655], ["S", "1c", "2/3", "1/3", 0.7708]], "relaxed_in": "r²SCAN+rVV10", "starting_structure": "a calculated one from the Materials Project"}, "values": {"net_doping_per_cm3": [1e+18, 1e+19, 1e+20, 1e+21], "seebeck_coefficient_microvolt_per_K": {"300 K": [-596, -399, -212, -81], "600 K": [-700, -503, -308, -134], "900 K": [-390, -546, -358, -170]}, "seebeck_coefficient_with_scattering_by_density_of_states_microvolt_per_K": {"300 K": [-531, -335, -152, -49], "600 K": [-631, -438, -246, -100], "900 K": [90, -467, -307, -139]}, "seebeck_coefficient_by_axis_microvolt_per_K": {"a": {"300 K": [-599, -402, -215, -83], "600 K": [-704, -507, -312, -137], "900 K": [-418, -550, -361, -173]}, "c": {"300 K": [-566, -369, -179, -32], "600 K": [-643, -446, -250, -75], "900 K": [-3, -469, -294, -110]}}, "conductivity_over_relaxation_time_1e18_per_ohm_m_s": {"300 K": [0.046, 0.46, 4.6, 43], "600 K": [0.044, 0.44, 4.4, 42], "900 K": [0.075, 0.42, 4.2, 40]}, "conductivity_over_relaxation_time_by_axis_1e18_per_ohm_m_s": {"a": {"300 K": [0.063, 0.63, 6.3, 62], "600 K": [0.062, 0.62, 6.2, 60], "900 K": [0.11, 0.61, 6.0, 59]}, "c": {"300 K": [0.012, 0.12, 1.1, 5.8], "600 K": [0.0083, 0.082, 0.78, 4.8], "900 K": [0.015, 0.06, 0.57, 4.1]}}, "undoped_seebeck_coefficient_microvolt_per_K": {"600 K": 43, "900 K": -22}, "undoped_seebeck_coefficient_with_scattering_by_density_of_states_microvolt_per_K": {"600 K": 592, "900 K": 355}, "undoped_seebeck_coefficient_by_axis_microvolt_per_K": {"a": {"600 K": 23, "900 K": -62}, "c": {"600 K": 286, "900 K": 372}}, "undoped_conductivity_over_relaxation_time_1e18_per_ohm_m_s": {"600 K": 0.0018, "900 K": 0.063}, "undoped_conductivity_over_relaxation_time_by_axis_1e18_per_ohm_m_s": {"a": {"600 K": 0.0025, "900 K": 0.087}, "c": {"600 K": 0.00043, "900 K": 0.017}}, "undoped_carriers_of_each_sign_per_cm3": {"600 K": 1.8e+16, "900 K": 7.2e+17}, "fermi_level_above_the_conduction_band_bottom_eV": {"300 K": [-0.11, -0.05, 0.02, 0.15], "600 K": [-0.28, -0.17, -0.04, 0.13], "900 K": [-0.46, -0.3, -0.12, 0.1]}, "conductivity_mass_in_electron_masses": {"300 K": [0.61, 0.61, 0.62, 0.66], "600 K": [0.64, 0.64, 0.65, 0.67], "900 K": [0.67, 0.67, 0.67, 0.7]}, "seebeck_mass_in_electron_masses": {"300 K": [2.2, 2.2, 2.3, 2.8], "600 K": [2.5, 2.5, 2.5, 2.6], "900 K": [2.5, 2.5, 2.5, 2.5]}, "highest_power_factor_over_relaxation_time_1e10_W_per_m_K2_s": {"300 K": 29, "600 K": 76, "900 K": 120}, "doping_at_that_power_factor_per_cm3": {"300 K": 8e+20, "600 K": 9e+20, "900 K": 1e+21}, "seebeck_coefficient_at_that_power_factor_microvolt_per_K": {"300 K": -91, "600 K": -142, "900 K": -170}, "with_a_coefficient_of_at_least_100_microvolt_per_K": {"highest_power_factor_over_relaxation_time_1e10_W_per_m_K2_s": {"300 K": 28}, "doping_at_that_power_factor_per_cm3": {"300 K": 6e+20}, "seebeck_coefficient_at_that_power_factor_microvolt_per_K": {"300 K": -101}}, "gap_of_these_bands_eV": 0.89}, "ground_state": {"method": "r²SCAN+rVV10", "program": "dft", "energy_above_hull_meV_per_atom": 2, "magnetic_order": "none"}, "notes_on_the_results": {"notes": ["The undoped crystal's own electrons and holes change the coefficient by 10 μV/K or more up to 10¹⁸ per cm³ at 900 K, and the second set's often at heavier doping and lower temperature too. Those values hang on the gap, and on giving electrons and holes the same relaxation time. r²SCAN usually makes a gap too narrow. HSE06 gives these bands a gap of 1.28 eV.", "The bands have a gap of 0.89 eV, against a gap of 1.02 eV without spin–orbit coupling.", "Within 0.3 eV of their bottom, the conduction bands have minima at L (3 valleys). Valleys with a barrier of under 15 meV between them count as one.", "The undoped values hang on the gap, and the coefficient above all on the assumption that electrons and holes have the same relaxation time. At 900 K the two sets disagree even in its sign, so the bands alone don't settle it. At 600 K they hold only for a perfect crystal, since a real one's defects can outnumber so few carriers. At 300 K the gap is too wide for the sums to give them.", "The highest power factor is sought among the dopings of 10¹⁷ to 10²¹ per cm³ that give the coefficient the carriers' own sign, and leave the Fermi level within 0.5 eV of the gap. At 900 K it is still rising at one of those limits. At 300 K its coefficient is under 100 μV/K in size, so the carriers' own conduction of heat would leave a poor thermoelectric.", "The remaining notes are on the crystal's structure and ground state.", "At its size, the gap in r²SCAN+rVV10 is typically 20 to 40% too narrow, by our tests, and can be under half the real one."]}, "run_times": {"this_property": ["r²SCAN single point, 2 runs (3 atoms): 4 s (144 k-points) and 9 s (600 k-points) on 4 vCPUs (AMD EPYC).", "r²SCAN single point with band energies, 2 runs (3 atoms, 144 k-points): 7 s (bands at 41 k-points) and 9 s (bands at 125 k-points) on 4 vCPUs (AMD EPYC).", "r²SCAN+SOC single point with band energies (3 atoms, 144 k-points, bands at 72 k-points): 16 s on 4 vCPUs (Intel Xeon).", "r²SCAN+SOC single point with band energies, 2 runs (3 atoms, 144 k-points): 10 s (bands at 183 k-points) and 12 s (bands at 221 k-points) on 16 vCPUs (AMD EPYC).", "BoltzTraP2, band interpolation and Boltzmann transport (3 atoms, 10 bands, 436 irreducible k-points): 12 s on 4 vCPUs (AMD EPYC).", "BoltzTraP2, band interpolation and search for valleys (3 atoms, 10 bands, 436 irreducible k-points): 6 s on 4 vCPUs (AMD EPYC).", "Together these used 10 vCPU-minutes."]}}